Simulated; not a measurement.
{"formula": "TaAsO4", "space_group": "C2/m", "property": "effective masses", "method": {"name": "r²SCAN+rVV10 without spin–orbit coupling or phonons, as the bare bands' conductivity masses, averaged over each edge's carriers at 300 K", "program": "The DFT code and BoltzTraP2 26.3.1", "known_error": "In our tests against HSE06 with spin–orbit coupling, r²SCAN's mean masses were 8% off for the electrons of 12 semiconductors and 13% off for the holes of nine, which were mostly too light."}, "notes": ["The layers lie in the ab plane.", "A carrier's mass is the harmonic mean over directions.", "The distance to the next band is the least at one k-point, among the states within 0.1 eV of the edge.", "Spin–orbit coupling on its heavy atoms can change the masses markedly.", "Coordinates of k are in the reciprocal axes of the conventional cell.", "The remaining notes are on the crystal's structure and ground state.", "In a wide-gap oxide of Ti, V, Nb, Ta, Mo or W, the gap in r²SCAN+rVV10 is typically 0 to 15% below the measured edge of absorption, by our tests."], "structure": {"cell": {"a": 7.962, "b": 6.381, "c": 6.88, "beta": 107.61}, "sites": [["Ta", "4i", 0.1964, 0, 0.0593], ["As", "4i", 0.3386, 0, 0.6836], ["O", "4i", 0.0103, 0, 0.1843], ["O", "4i", 0.4352, 0, 0.2608], ["O", "8j", 0.1935, 0.3135, 0.1295]], "relaxed_in": "r²SCAN+rVV10", "starting_structure": "a calculated one from the Alexandria database"}, "values": {"electron_mass_mₑ": 2.5, "electron_masses_by_direction_mₑ": {"along b": 2.0, "at 6° from [101]": 2.1, "at 15° from [10−1]": 4.3}, "electron_mass_within_layers_mₑ": 2.3, "electron_density_of_states_mass_mₑ": 7.5, "effective_density_of_conduction_states_at_300_K_per_cm3": 5.1e+20, "conduction_bottom_at": "near k = (0.79, 0.11, −0.3)", "distance_to_the_next_conduction_band_eV": 0.0, "hole_mass_mₑ": 2.0, "hole_masses_by_direction_mₑ": {"at 7° from the normal to the ab plane": 1.4, "at 7° from a": 1.9, "along b": 4.5}, "hole_mass_within_layers_mₑ": 2.7, "hole_density_of_states_mass_mₑ": 4.3, "effective_density_of_valence_states_at_300_K_per_cm3": 2.3e+20, "valence_top_at": "near k = (0.52, 0, −0.16)", "distance_to_the_next_valence_band_eV": 0.27}, "ground_state": {"method": "r²SCAN+rVV10", "program": "dft", "energy_above_hull_meV_per_atom": 43, "magnetic_order": "none"}, "notes_on_the_results": {"notes": ["The remaining notes are on the crystal's structure and ground state.", "Another structure of this formula, one built by analogy with a form of BiTaO₄, in space group P-1, lies 18 meV per atom below the crystal."]}, "run_times": {"this_property": ["r²SCAN+rVV10 single point with band energies, 5 runs (12 atoms, 60 k-points): from 7 s (bands at 93 k-points) to 12 s (bands at 320 k-points) on 16 vCPUs, summing to 46 s.", "r²SCAN+rVV10 single point with band energies (12 atoms, 60 k-points, bands at 2 k-points): 7 s on 4 vCPUs (AMD EPYC).", "BoltzTraP2, band interpolation and Boltzmann transport (12 atoms, 5 bands, 590 irreducible k-points): 7 s on 4 vCPUs (AMD EPYC).", "Together these used 13 vCPU-minutes."]}}